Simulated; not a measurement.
{"step": "AlCl2I* → AlClI* + Cl*", "face": "Ni₂Al₃(10-11)", "about": "Part of a network of reactions for the thermal atomic layer deposition of Ni2Al3 on itself. The slab was cut from the crystal at rev-vdW-DF2's lattice (a = 4.023, c = 4.895 Å), and is 8.5 Å thick, with its lowest 56% of atoms held and Al outermost. In rev-vdW-DF2 it had the lowest surface energy of 27 endings of 9 low-index faces that aren't polar, each in its smallest cell, at chemical potentials midway between those of the film's equilibria with its two neighbouring solids. In rev-vdW-DF2's tests of this slab with Cl, CO and an adatom, a finer k-mesh than the energies' moved an energy of adsorption by up to 0.01 eV (0.9%), a wider cell (where the site was the same) by 0.01 eV (0.9%), and more held layers by 0.04 eV (2.9%), where the percentages are of those energies' mean size.", "method": "Plane-wave PAW DFT in our DFT code. rev-vdW-DF2 made the structures and vibrations, from starts that learned potentials proposed, and r²SCAN+rVV10, optB88-vdW and RPBE are single points on those structures. optB88-vdW is close kin to rev-vdW-DF2, so their agreement shows little, and RPBE has no dispersion, so it binds large fragments too weakly. A star marks what is adsorbed. Each fragment is alone in its cell on a clean face, where a film that grows is crowded and rough. Energies are electronic, with no zero-point energy unless they say so. The slab is Al60Ni30, with its lowest 50 atoms held, in a cell of 1.21 nm² by 25 Å, with a dipole correction. Its k-mesh is 2×2 shifted for structures and 3×3 for energies, which are extrapolated from a Gaussian smearing of 0.2 eV. Each energy had a search for lower electronic states. rev-vdW-DF2's also tested for a magnet, and the other methods have spin only where it found one. Wavenumbers are with the slab held still, so by the reduced mass the stretch of a bond to one of its atoms is too low, by up to about half where that atom is much the lighter. Reactants and products are each at their lowest found, and apart, from runs that aren't among those timed here. Free molecules and solids were relaxed in rev-vdW-DF2 too, in cells and meshes of their own, and each method has one cutoff for them and the slab. Atoms count as bonded within 1.22 times the sum of their covalent radii plus 0.1 Å, and hollows of different stacking aren't told apart.", "search": "The learned potential PET-MAD began 18 scans and 40 guesses with the bonds half made, and refined the lowest, which it also tried at 24 other places. Another learned potential climbed from 32 copies of the lowest tops. DFT tried 3 of the lowest paths, and a lower one may exist. Moves between sites and conformers are taken to be faster than the step. One calculator jumped between all these structures, which is the likely cause of any warning on its trajectory's energy.", "known_errors": ["Against 15 barriers of small molecules on Ru, Rh, Ir and NiAl, derived from measurements (three are those of functionals that match molecular beams, one of them RPBE), the mean absolute error was 0.41 eV (46% of the mean size) in rev-vdW-DF2, 0.50 (55%) in r²SCAN+rVV10, 0.35 (39%) in optB88-vdW and 0.16 (18%) in RPBE. On average rev-vdW-DF2 put the 7 from the gas 0.56 eV (77%) too low, the 5 splittings on the surface 0.29 eV (31%) too low and the 3 recombinations 0.28 eV (22%) too high. In rev-vdW-DF2, 29 differences between them of over 0.2 eV (0.87 on average) were 58% off, and 86% had the right sign. So rev-vdW-DF2 missed our pass mark (0.2 eV and 25%, with differences under 50% off and 85% right in sign). RPBE met it. Trends between faces are barely tested. No measured case had a halogen, a precursor or a large ligand, or was on Mo or a silicide.", "In all 26 whole reactions that were checked against tabulated enthalpies (of metal halides, carbonyls and RuO₄), all four methods put the way from the gaseous precursor to the film too far uphill, by a mean 1.6 to 1.9 eV a molecule (47% to 57% of the mean size). Their spread doesn't show this error, and how it's shared among the steps is unknown.", "A random 162 steps were searched again on PET-MAD alone, about three times as hard and from another seed. In rev-vdW-DF2 its top was over 0.1 eV lower (about 14% of a typical barrier) in 24, and that much higher in 11. Only 10 of the lower ones were converged saddles that lead to the products, and those were at most 0.5 eV lower.", "As a test of the program alone, VASP made r²SCAN+rVV10 single points on the same structures for 1099 steps of smaller fragments without spin. Its barriers differed from our DFT code's by a mean 0.004 eV (0.6% of their mean size), and by at most 0.03."], "outcome": "The top is a saddle that was converged on DFT's forces, with a negative curvature along its mode. DFT relaxations from its two sides gave the structures before and after it. Those could stop at 0.05 eV/Å, so either may be a shelf and no true minimum.", "top_above_the_reactants_eV": {"rev-vdW-DF2": 0.38, "r²SCAN+rVV10": 0.47, "optB88-vdW": 0.38, "RPBE": 0.36, "range": "0.11 eV, 28% of their mean size (0.09 eV without RPBE)"}, "top_above_the_free_molecule_eV": {"rev-vdW-DF2": -2.32, "r²SCAN+rVV10": -2.34, "optB88-vdW": -2.41, "RPBE": -1.53, "range": "0.88 eV, 41% of their mean size (0.09 eV without RPBE)", "signs": "agree"}, "reaction_energy_eV": {"rev-vdW-DF2": 0.03, "r²SCAN+rVV10": 0.13, "optB88-vdW": 0.04, "RPBE": -0.08, "range": "0.21 eV, of values near zero (0.10 eV without RPBE)", "signs": "differ, but only by RPBE's"}, "rates": {"about": "By transition-state theory, at kT/h over the highest in free energy of the top and the two sides, with no tunnelling, diffusion or count of equivalent paths. Where two fragments meet, a constant is per site, and is to be multiplied by both coverages. The adsorbate's atoms vibrate harmonically on a rigid slab, with imaginary modes and those under 50 cm⁻¹ raised to that, which understates the entropy of what is loosely bound.", "°C": [200, 300, 400], "forward": {"rev-vdW-DF2_zero_point_change_to_the_top_eV": -0.02, "rev-vdW-DF2_prefactor_over_the_top_at_300_°C_per_s": "1.0e+13", "log10_rate_constant_per_s": {"rev-vdW-DF2": [9.1, 9.8, 10.3], "r²SCAN+rVV10": [8.2, 9.1, 9.7], "optB88-vdW": [9.1, 9.8, 10.3], "RPBE": [9.3, 10.0, 10.5], "range": [1.1, 0.9, 0.8], "range_without_RPBE": [0.9, 0.7, 0.6]}}, "backward": {"rev-vdW-DF2_zero_point_change_to_the_top_eV": -0.01, "rev-vdW-DF2_prefactor_over_the_top_at_300_°C_per_s": "4.8e+12", "log10_rate_constant_per_s": {"rev-vdW-DF2": [9.0, 9.6, 10.1], "r²SCAN+rVV10": [9.1, 9.7, 10.2], "optB88-vdW": [9.1, 9.7, 10.2], "RPBE": [8.0, 8.8, 9.4], "range": [1.1, 0.9, 0.8], "range_without_RPBE": [0.1, 0.1, 0.1]}}, "from_the_gas": {"about": "Of an ideal gas that is trapped at every collision, and then either leaves or takes this step, on 15 sites a nm².", "collisions_per_site_and_s_at_10_Pa": [5400.0, 4900.0, 4500.0], "log10_chance_per_collision": {"rev-vdW-DF2": [0.0, 0.0, 0.0], "r²SCAN+rVV10": [0.0, 0.0, 0.0], "optB88-vdW": [0.0, 0.0, 0.0], "RPBE": [0.0, 0.0, 0.0], "range": [0.0, 0.0, 0.0], "range_without_RPBE": [0.0, 0.0, 0.0]}}}, "in_rev-vdW-DF2": {"apart": {"AlCl2I*": "Al to 1 Al; Cl to 1 Al; I to 1 Al", "AlClI*": "Al to 2 Al; I to 1 Al", "Cl*": "Cl to 2 Al"}, "along_the_path": {"before": {"eV_against_the_top_on_the_structures_mesh": -0.37, "parting_Al1–Cl2_Å": 2.35, "bonded": "Al to 1 Al; Cl to 1 Al; I to 1 Al"}, "top": {"eV_against_the_top_on_the_structures_mesh": 0.0, "parting_Al1–Cl2_Å": 3.42, "bonded": "Al to 2 Al; Cl to 1 Al; I to 1 Al"}, "after": {"eV_against_the_top_on_the_structures_mesh": -0.07, "parting_Al1–Cl2_Å": 4.11, "bonded": "Al to 2 Al; Cl to 1 Al; I to 1 Al"}}, "at_the_top": {"bonds_to_the_slab_Å": {"Al1–Al(s)": [2.5, 3.08], "Cl2–Al(s)": [2.21], "I4–Al(s)": [2.8]}, "own_bonds_Å": {"Al1–Cl3": 2.12, "Al1–I4": 2.71}, "bader_charge_e": -1.5, "bader_charges_e": {"Al1": 0.88, "Cl2": -0.84, "Cl3": -0.81, "I4": -0.73}, "work_function_eV": {"clean": 3.87, "with_it": 4.72}, "largest_move_of_a_slab_atom_Å": 0.39, "wavenumbers_cm-1": "74i 29 36 47 61 71 74 84 146 247 272 518", "structure_Å": "Al1 0.00 0.00 2.39; Cl2 1.21 -3.20 2.42; Cl3 0.88 0.79 4.15; I4 -2.48 -0.99 2.89; Al(s) -0.43 2.00 0.08; Al(s) 0.41 -0.58 -0.01; Al(s) 0.97 -3.49 0.24; Al(s) -2.48 -1.51 0.13"}}, "notes": ["No barrier was sought between the gas and its adsorbed state."], "run_times": ["a search for a fragment's poses with the learned potential PET-MAD (94 atoms): 356 s on 16 vCPUs (AMD EPYC).", "a search for a step's saddles with the learned potential PET-MAD (94 atoms): 571 s on 16 vCPUs (Intel Xeon).", "rev-vdW-DF2 search for a saddle and its ends in our DFT code, with the learned potential PET-MAD choosing the steps (94 atoms): 659 s on 16 vCPUs (AMD EPYC).", "rev-vdW-DF2 relaxation of a slab in our DFT code (90 atoms): 31 s on 16 vCPUs (AMD EPYC).", "rev-vdW-DF2 single point on a slab in our DFT code, with a search for lower electronic states, 3 runs (90 to 94 atoms): 43 to 650 s each on 16 vCPUs (AMD EPYC, Intel Xeon).", "r²SCAN+rVV10 single point on a slab in our DFT code, with a search for lower electronic states, 2 runs (90 to 94 atoms): 135 to 214 s each on 16 vCPUs (AMD EPYC, Intel Xeon).", "optB88-vdW single point on a slab in our DFT code, with a search for lower electronic states, 2 runs (90 to 94 atoms): 32 to 160 s each on 16 vCPUs (AMD EPYC, Intel Xeon).", "RPBE single point on a slab in our DFT code, with a search for lower electronic states, 2 runs (90 to 94 atoms): 42 to 43 s each on 16 vCPUs (AMD EPYC).", "searches for saddles and their ends with a learned potential, and not DFT (94 atoms): 24 s on one shared H100.", "rev-vdW-DF2 force constants of an adsorbate by finite differences in our DFT code (94 atoms): 522 s on 16 vCPUs (Intel Xeon)."]}